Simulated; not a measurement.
{"material": "amorphous La₈₈Si₁₂ oxynitride with 18% N", "nominal_atomic_percent": {"La": 36.2, "N": 10.6, "O": 48.27, "Si": 4.94}, "how_its_cells_were_made": "The learned potential PET-MAD-S 1.6 cooled 6 melts of about 102 atoms (starting temperature 3500 to 4000 K) at 77 to 240 K/ps, with its pressure corrected to DFT's, to 45% of their starting temperature, and then to 300 K in a few ps. VASP, in r²SCAN+rVV10 without spin, then relaxed each glass's atoms and volume at 0 K. Springs kept the hot anions from pairing. So fast a quench leaves more disorder than a real glass has, and the composition may really crystallise or unmix.", "cell": "Number 6 of 6. One cell's values scatter about the glass's.", "atoms_in_the_cell": {"La": 37, "N": 11, "O": 49, "Si": 5}, "structure": {"method": "A learned potential's quench, last relaxed in r²SCAN+rVV10 by our DFT code.", "cubic_cell_side_angstrom": 11.985, "positions_angstrom": {"La": [[0.67, 7.09, 10.89], [1.97, 1.0, 7.31], [7.79, 11.22, 7.61], [1.73, 7.69, 7.16], [5.92, 10.31, 11.64], [4.14, 10.36, 6.85], [7.86, 4.67, 5.47], [11.82, 5.81, 4.26], [9.08, 7.76, 10.3], [2.0, 10.67, 10.22], [9.42, 8.01, 5.93], [6.55, 7.67, 7.72], [10.3, 4.52, 11.76], [6.28, 1.5, 1.77], [11.22, 1.37, 9.88], [5.26, 4.65, 3.15], [8.95, 11.05, 3.75], [8.27, 1.27, 11.08], [2.2, 2.76, 4.2], [3.16, 8.77, 1.58], [2.33, 4.56, 1.11], [4.97, 1.27, 9.25], [7.55, 4.27, 9.16], [2.08, 3.88, 9.55], [6.35, 6.81, 0.41], [10.21, 1.54, 6.12], [10.84, 4.9, 7.84], [4.41, 4.62, 7.04], [11.3, 10.18, 7.85], [5.97, 1.64, 5.46], [11.59, 0.11, 1.2], [10.91, 2.78, 2.86], [0.68, 10.02, 4.39], [2.89, 1.17, 0.92], [3.98, 7.38, 10.13], [9.16, 6.95, 2.3], [6.02, 8.32, 4.01]], "N": [[8.43, 6.09, 11.85], [1.13, 2.46, 2.12], [3.38, 2.72, 7.98], [8.23, 0.6, 5.52], [6.45, 2.87, 11.14], [1.41, 10.01, 6.48], [10.14, 10.11, 1.71], [3.34, 11.74, 8.7], [7.91, 11.78, 1.15], [3.68, 9.33, 11.35], [11.95, 3.47, 4.86]], "O": [[5.25, 0.22, 3.45], [4.95, 0.38, 0.2], [5.69, 0.21, 7.21], [10.92, 0.4, 3.61], [5.09, 4.96, 9.96], [6.21, 6.32, 5.77], [6.94, 11.82, 9.81], [6.44, 3.46, 7.26], [9.34, 3.54, 6.85], [11.37, 8.08, 2.93], [3.62, 3.1, 11.25], [2.19, 5.23, 3.45], [4.04, 2.78, 2.24], [4.1, 6.95, 3.38], [8.44, 6.09, 7.84], [8.32, 8.72, 3.95], [0.74, 4.67, 11.44], [2.7, 11.39, 2.67], [4.41, 3.56, 5.05], [2.59, 6.79, 0.33], [9.94, 11.35, 11.33], [8.93, 9.04, 8.09], [6.45, 9.42, 6.36], [10.87, 7.85, 0.33], [1.09, 0.56, 11.44], [6.37, 7.87, 10.12], [3.24, 0.42, 5.12], [0.7, 8.8, 9.27], [4.09, 8.2, 7.94], [6.9, 6.38, 2.68], [9.87, 0.31, 8.14], [9.46, 6.08, 4.58], [10.54, 10.05, 5.52], [11.52, 6.84, 6.52], [0.78, 9.63, 1.16], [10.76, 6.08, 9.87], [10.69, 5.06, 2.16], [8.19, 9.3, 11.91], [0.25, 2.89, 8.47], [5.53, 8.85, 1.64], [2.11, 6.13, 9.01], [4.98, 4.85, 0.63], [6.95, 3.14, 3.64], [9.42, 3.19, 9.89], [0.51, 11.88, 8.73], [4.1, 9.97, 4.37], [2.99, 6.1, 5.8], [10.34, 2.07, 0.4], [1.7, 7.74, 4.32]], "Si": [[3.83, 11.49, 3.86], [11.33, 8.91, 1.51], [2.8, 6.55, 4.26], [5.11, 3.89, 11.26], [9.01, 10.6, 0.52]]}}, "density": {"method": "The volume that VASP's r²SCAN+rVV10 gave after the learned potential's quench.", "known_error": "It was 4% from the measured density (root mean square) in 45 oxide glasses and dense films.", "g_per_cm3": 6.0}, "thermal_conductivity": {"method": "Calculated by the harmonic theory of Allen and Feldman, in r²SCAN+rVV10 without spin, by our plane-wave PAW DFT code. That relaxed the cell's atoms again at its volume, to 0.003 eV/Å, and found its force constants by perturbation theory, at 500 eV and Γ. They were interpolated to 4×4×4 wavevectors, with the long-ranged forces of the Born charges. A mode's diffusivity sums its couplings to the others by the heat flux, and we gave that sum's delta function a Gaussian's standard deviation of 0.79 meV, which is four spacings of the lower half of the modes. The modes have Bose–Einstein statistics, and the structure is frozen at every temperature. Anharmonicity, the long free paths of sound waves, any electrons' heat and a film's interfaces are left out.", "known_error": "It usually reads low, and it failed its check on films. For about 55 bulk oxide glasses at room temperature, it gave a median 0.8 of the measured value, and 0.65 to 1.1 for eight in ten. About a quarter of those were measured as diffusivities, which we multiplied by our own heat capacities. For 19 oxide and nitride films the median was 0.8 too, but that range was 0.5 to 1.6, and it predicted the changes between one laboratory's films no better than assuming none. In–Zn and In–Ga–Zn oxides read 0.45 to 0.75, and no oxide of Hf or Zr could be checked. Other temperatures are nearly unchecked, and the cold values can be much lower still, as Si₃N₄'s was at 100 K.", "at_300_k_w_per_m_k": 0.692, "along_x_y_and_z_at_300_k_w_per_m_k": [0.732, 0.673, 0.669], "by_temperature_w_per_m_k": {"100 K": 0.424, "150 K": 0.541, "200 K": 0.614, "250 K": 0.661, "300 K": 0.692, "400 K": 0.727, "500 K": 0.746, "600 K": 0.757}}, "dielectric_response": {"method": "Perturbation theory in r²SCAN+rVV10 by our DFT code, on a shifted 2×2×2 mesh, with the ions' part from the harmonic modes at Γ. One soft mode can dominate that part in a cell.", "known_error": "These weren't themselves checked against measurements. In 356 oxide cells both constants were a median 2% above those of a method in VASP, whose static constant erred by about 25% against measured oxides. That one was 1.6 to 1.8 times too high for five of nine films with much La or Zr, and only 0.4 to 0.6 of the four highest measured constants, those of Nb₂O₅, SrTa₂O₆, LaLuO₃ and a bismuth borate.", "electronic_dielectric_constant": 4.7, "static_dielectric_constant": 26.6, "mean_born_charges_e": {"La": 3.99, "N": -3.28, "O": -2.61, "Si": 3.19}}, "notes_on_the_results": {"remarks": ["1 of the 6 melts showed Bragg peaks at first, and ended amorphous only when cooled again, faster."]}, "run_times": ["r²SCAN+rVV10 relaxation, perturbation theory with a field and Allen–Feldman sums in our DFT code (102 atoms): 777 s on 16 vCPUs (AMD EPYC)."]}